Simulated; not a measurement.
{"formula": "AlOF", "space_group": "Pmmn", "property": "orbital make-up of the electronic states", "method": {"name": "r²SCAN+rVV10, with Löwdin's projections of the states", "program": "our DFT code", "known_error": "In our tests on 61 crystals, our DFT code and VASP agreed within 0.05 eV on a centre and 1 point on a share nine times in ten, but another choice of orbitals often changes a share by 10 to 60% of itself, and typically moves a centre by 0.1 eV, or by 0.3 for an early metal's d and 0.7 for a metal's p."}, "notes": ["Our DFT code projects the states on free atoms' orbitals, made orthogonal by Löwdin's method, and our own script averages over energy, so counts and shares are approximate.", "A shell's centre is the mean energy of the middle 80% of its filled states, over all its element's atoms, and its marks are the means around their 10% and 90% points. Its count includes its share of the bonds, so a formally empty shell has one too.", "What a shell has below the lowest energy that is counted, as in the 2s bands of N, O and F, is left out, so its count can be short.", "Energies are from the valence-band top, and states are counted down to −12 eV. A shell may have gaps between its marks, so its centre is a mean and needn't be a level. Weight in a distant band can pull a mark far out, and the centre too.", "The shares of the highest filled and the lowest empty state are means over any states that are degenerate with them. Those within 0.3 eV can differ, since a flatter band nearby can outweigh that state.", "The remaining notes are on the crystal's structure and ground state.", "The gap in r²SCAN+rVV10 is typically 20 to 30% too narrow, by our tests."], "caution": "Some of these results are doubtful; see the notes after them.", "structure": {"origin_choice": 2, "cell": {"a": 2.84, "b": 3.638, "c": 5.653}, "sites": [["Al", "2a", 0.25, 0.25, 0.1479], ["O", "2b", 0.25, 0.75, 0.0878], ["F", "2b", 0.25, 0.75, 0.6483]], "relaxed_in": "r²SCAN+rVV10", "starting_structure": "a calculated one from the Alexandria database"}, "values": {"filled_shells": {"Al 3p": {"electrons_per_atom": 0.6, "centre_eV": -4.45, "lower_mark_eV": -5.9, "upper_mark_eV": -1.7}, "O 2p": {"electrons_per_atom": 5.2, "centre_eV": -2.62, "lower_mark_eV": -5.9, "upper_mark_eV": -1.0}, "F 2p": {"electrons_per_atom": 5.6, "centre_eV": -4.3, "lower_mark_eV": -6.0, "upper_mark_eV": -2.5}}, "shares_within_0.3_eV_of_the_valence_band_top_percent": {"O 2p": 97, "F 2p": 1, "the rest": 2}, "shares_within_0.3_eV_of_the_conduction_band_bottom_percent": {"Al 3p": 15, "F 2p": 1, "O 2p": 1, "the rest": 83}, "shares_of_the_highest_filled_state_percent": {"O 2p": 98, "F 2p": 1, "the rest": 1}, "shares_of_the_lowest_empty_state_percent": {"Al 3p": 10, "F 2p": 1, "the rest": 90}}, "ground_state": {"method": "r²SCAN+rVV10", "program": "our DFT code", "energy_above_hull_meV_per_atom": 73, "magnetic_order": "none"}, "notes_on_the_results": {"notes": ["The rest of the states lies in shells that aren't named, such as most elements' outer s, or in no orbital, as between the atoms. At the conduction-band bottom it is so large that the named shells are a poor description.", "The remaining notes are on the crystal's structure and ground state.", "Another structure of this formula, one from the Materials Project in space group Pnma, lies 30 meV per atom below the crystal."]}, "run_times": {"this_property": ["Our DFT code, r²SCAN+rVV10 single point with density of states (6 atoms, 315 k-points, 3,000-point k-mesh for the density of states): 4 s on 16 vCPUs (AMD EPYC)."]}}